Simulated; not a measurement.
{"formula": "ZrWMoO8", "space_group": "P3m1", "property": "electronic permittivity and Born charges", "method": {"name": "HSE06 perturbation theory, with the ions held, on the structure from r²SCAN+rVV10", "program": "dft", "known_error": "In our tests of HSE06 on 19 crystals without moments, the electronic permittivity was typically 2% from the measured one, and at worst 35% too low."}, "notes": ["The indices and the reflectance, at normal incidence, hold well below the gap and above the vibrations, and the polarisability is by Clausius and Mossotti's relation. A single permittivity is a mean over directions, and the single index and the reflectance follow from the mean electronic permittivity. The principal indices are listed lowest first, and the birefringence is their spread.", "Tensors have x along a and y in the plane of a and b, and a Born tensor is that of the atom at its site's listed position, with a row for each direction of the field. An element's sites are numbered in the structure's order.", "The structure's stability wasn't tested in HSE06.", "The values leave out spin–orbit coupling.", "The remaining notes are on the crystal's structure and ground state.", "In a wide-gap oxide of Ti, V, Nb, Ta, Mo or W, the gap in r²SCAN+rVV10 is typically 0 to 15% below the measured edge of absorption, by our tests."], "caution": "The crystal's structure or ground state is in some doubt; see the notes after the results.", "values": {"electronic_permittivity": 3.6, "refractive_index": 1.9, "principal_refractive_indices": [1.811, 1.939, 1.939], "birefringence": 0.128, "reflectance_below_the_gap": 0.096, "electronic_polarisability_Å3_per_formula_unit": 18.5, "electronic_permittivity_tensor": [[3.76, 0, 0], [0, 3.76, 0], [0, 0, 3.28]], "born_charges_e": [{"site": "Zr", "mean": 7.23, "tensor": [[7.95, 0, 0], [0, 7.95, 0], [0, 0, 5.81]]}, {"site": "W", "mean": 4.65, "tensor": [[4.96, 0, 0], [0, 4.96, 0], [0, 0, 4.03]]}, {"site": "Mo", "mean": 4.78, "tensor": [[5.15, 0, 0], [0, 5.15, 0], [0, 0, 4.04]]}, {"site": "O1", "mean": -1.27, "tensor": [[-0.7, 0, 0], [0, -0.7, 0], [0, 0, -2.41]]}, {"site": "O2", "mean": -1.25, "tensor": [[-0.65, 0, 0], [0, -0.65, 0], [0, 0, -2.44]]}, {"site": "O3", "mean": -2.32, "tensor": [[-3.61, 1.55, -1.5], [1.55, -1.83, 0.86], [-1.24, 0.72, -1.52]]}, {"site": "O4", "mean": -2.4, "tensor": [[-3.81, 1.67, -1.6], [1.67, -1.89, 0.92], [-1.25, 0.72, -1.49]]}]}, "structure": {"cell": {"a": 5.938, "c": 5.476}, "sites": [["Zr", "1a", 0, 0, 0], ["W", "1b", "1/3", "2/3", 0.3131], ["Mo", "1c", "2/3", "1/3", 0.689], ["O", "1b", "1/3", "2/3", 0.6272], ["O", "1c", "2/3", "1/3", 0.3783], ["O", "3d", 0.1671, 0.8329, 0.2132], ["O", "3d", 0.832, 0.168, 0.7893]], "relaxed_in": "r²SCAN+rVV10", "starting_structure": "a calculated one from the Materials Project"}, "ground_state": {"method": "r²SCAN+rVV10", "program": "dft", "energy_above_hull_meV_per_atom": 58, "magnetic_order": "none"}, "notes_on_the_results": {"notes": ["The remaining notes are on the crystal's structure and ground state.", "In a separate calculation of its elastic constants at 0 K, a strain lowered the structure's energy, so it came out mechanically unstable. These values are for it undistorted.", "The crystal's relaxation moved far from the starting structure.", "Another structure of this formula, one from the Materials Project in space group R3, lies 19 meV per atom below the crystal."]}, "run_times": {"this_property": ["HSE06 single point (11 atoms, 18 k-points): 8 s on 16 vCPUs (AMD EPYC).", "HSE06 DFPT permittivity and Born charges with their ground state (11 atoms, 18 k-points, further k-points of its own for the field's response): 19 s on 16 vCPUs (AMD EPYC).", "Together these used 7.2 vCPU-minutes."]}}